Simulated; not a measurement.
{"formula": "Fe3B", "space_group": "Pnma", "property": "barrier to an atom's migration", "of": {"atom": "Fe", "mechanism": "interstitial", "path": "the easiest"}, "method": {"name": "a search for hops in the learned potential PET-OMat, which gave no path to be calculated in r²SCAN", "program": "UPET 0.3.1 and ASE 3.30", "known_error": "For self-interstitials in our tests, plain r²SCAN was within 0.06 eV of the measured barrier in four pure metals, and 0.8 eV above it in platinum."}, "notes": ["The search ran in the learned potential PET-OMat, in a supercell of 64 atoms that repeats every 8.7 Å, with the crystal's lattice held. The interstitial and its saddles were then relaxed again in a cell of 320 atoms (15.5 Å), whose energies are given.", "Within one search, any second potential only recalculates the energies, with no atom moved, and its figures aren't given here.", "The remaining notes are on the crystal's structure and ground state.", "r²SCAN puts the magnetic metals Cr, Fe and Co too low in energy beside many of their compounds, so one that has been made can seem unstable, most of all where that element is among its competing phases.", "r²SCAN can give a metal moments that are too large, or that the real one lacks, and can choose the wrong order."], "structure": {"cell": {"a": 5.491, "b": 6.702, "c": 4.322}, "sites": [["Fe", "4c", 0.0196, 0.25, 0.1088], ["Fe", "8d", 0.1761, 0.0552, 0.6459], ["B", "4c", 0.386, 0.25, 0.9209]], "relaxed_in": "r²SCAN", "starting_structure": "a calculated one from the Materials Project"}, "values": {"barrier_eV": null}, "ground_state": {"method": "r²SCAN", "program": "dft", "energy_above_hull_meV_per_atom": 21, "magnetic_order": "ferromagnetic"}, "notes_on_the_results": {"notes": ["No barrier is given, since in the learned potential PET-OMat the extra Fe takes a site of B and pushes that atom out, which would then move on in its place.", "The interstitial can rest in several forms. The lowest turned up only along one of the paths, and is at (0.11, 0.75, 0.40), with 1 B at 2.08 Å and 9 Fe at 2.24 to 2.49 Å (1 atom of B has moved 2.1 Å). Form A, which is 0.76 eV higher, is at (0.29, 0.25, 0.46), with 4 Fe at 2.04 to 2.33 Å and 3 B at 2.12 to 2.29 Å. Form B, which is 0.76 eV higher, is at (0.02, 0.61, 0.13), with 1 B at 1.96 Å and 3 Fe at 2.02 to 2.13 Å. Form C, which is 0.92 eV higher, is a pair of Fe atoms 2.02 Å apart that share one Fe1 site. Form D, which is 1.25 eV higher, is at (0.30, 0.25, 0.11), with 1 B at 1.84 Å and 4 Fe at 2.05 to 2.25 Å.", "Energies are counted from the interstitial's lowest form. The interstitial's lowest hops are one from form B to form C, of 1.16 Å, with its saddle at 0.98 eV; one from form C to form C, in which the interstitial only turns in place, 2 atoms moving by 0.88 and 0.88 Å, at 1.04 eV; one from form A to form A, in which 2 atoms move together, by 2.14 and 1.27 Å, at 1.27 eV; one from form B to form B, in which 2 atoms move together, by 1.74 and 1.48 Å, at 1.30 eV; one from form B to form C, in which 3 atoms move together, by 1.78, 1.48 and 0.86 Å, at 1.32 eV. Of 40 candidate hops, 26 were followed to a saddle, and 17 of those proved to be several hops in a row. The search dropped 6 of the 40 beforehand, for lying over about 5 eV halfway or for sliding to another resting place.", "As the potential relaxes them, without DFT, the hops that it followed to a saddle cross the crystal along a at 1.27 eV, which fails a check and may be far off. That figure doesn't count as a value. Every barrier, place, length and energy here, but the perfect crystal's, comes from structures that the learned potential relaxed and DFT didn't."]}, "run_times": {"this_property": ["The learned potential PET-OMat, relaxations and nudged elastic bands for an interstitial's hops, then single points of the smaller cell in MACE-MPA-0 (65 atoms, at least 26 paths, minima and saddles relaxed again with 321 atoms): 1.8 h on 16 vCPUs (Intel Xeon)."]}}